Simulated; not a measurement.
{"step": "cyclo[CH2CH2CH2CH2CH2]* → cyclo[CH2CH2CH2CH2CH]* + H*", "face": "CoAl(110)", "about": "Part of a network of reactions for the thermal atomic layer deposition of CoAl on itself. The slab was cut from the crystal at rev-vdW-DF2's lattice (a = 2.839 Å), and is 6.2 Å thick, with its lowest 50% of atoms held and Al and Co outermost. It's the face that NiAl and RhAl have lowest in rev-vdW-DF2, and its surface energy is 5% above that of CoAl's own lowest, (210), at the middle of the film's range of chemical potentials. In rev-vdW-DF2's tests of this slab with Cl, CO and an adatom, a finer k-mesh than the energies' moved an energy of adsorption by up to 0.02 eV (0.8%), a wider cell (where the site was the same) by 0.006 eV (0.3%), and more held layers by 0.04 eV (1.9%), where the percentages are of those energies' mean size. The clean slab has no moment in rev-vdW-DF2, but r²SCAN+rVV10 has a magnetic state that is 41 meV an atom lower, which isn't used.", "method": "Plane-wave PAW DFT in our DFT code. rev-vdW-DF2 made the structures and vibrations, from starts that learned potentials proposed, and r²SCAN+rVV10, optB88-vdW and RPBE are single points on those structures. optB88-vdW is close kin to rev-vdW-DF2, so their agreement shows little, and RPBE has no dispersion, so it binds large fragments too weakly. A star marks what is adsorbed. Each fragment is alone in its cell on a clean face, where a film that grows is crowded and rough. Energies are electronic, with no zero-point energy unless they say so. The slab is Al32Co32, with its lowest 32 atoms held, in a cell of 0.91 nm² by 25 Å, with a dipole correction. Its k-mesh is 2×2 shifted for structures and 3×3 shifted for energies, which are extrapolated from a Gaussian smearing of 0.2 eV. Each energy had a search for lower electronic states. rev-vdW-DF2's also tested for a magnet, and the other methods have spin only where it found one. Wavenumbers are with the slab held still, so by the reduced mass the stretch of a bond to one of its atoms is too low, by up to about half where that atom is much the lighter. Reactants and products are each at their lowest found, and apart, from runs that aren't among those timed here. Free molecules and solids were relaxed in rev-vdW-DF2 too, in cells and meshes of their own, and each method has one cutoff for them and the slab. Atoms count as bonded within 1.22 times the sum of their covalent radii plus 0.1 Å, and hollows of different stacking aren't told apart.", "search": "The learned potential PET-MAD began 18 scans and 40 guesses with the bonds half made, and refined the lowest, which it also tried at 24 other places. Another learned potential climbed from 32 copies of the lowest tops. DFT tried 3 of the lowest paths, and a lower one may exist. Moves between sites and conformers are taken to be faster than the step. One calculator jumped between all these structures, which is the likely cause of any warning on its trajectory's energy.", "known_errors": ["Against 15 barriers of small molecules on Ru, Rh, Ir and NiAl, derived from measurements (three are those of functionals that match molecular beams, one of them RPBE), the mean absolute error was 0.41 eV (46% of the mean size) in rev-vdW-DF2, 0.50 (55%) in r²SCAN+rVV10, 0.35 (39%) in optB88-vdW and 0.16 (18%) in RPBE. On average rev-vdW-DF2 put the 7 from the gas 0.56 eV (77%) too low, the 5 splittings on the surface 0.29 eV (31%) too low and the 3 recombinations 0.28 eV (22%) too high. In rev-vdW-DF2, 29 differences between them of over 0.2 eV (0.87 on average) were 58% off, and 86% had the right sign. So rev-vdW-DF2 missed our pass mark (0.2 eV and 25%, with differences under 50% off and 85% right in sign). RPBE met it. Trends between faces are barely tested. No measured case had a halogen, a precursor or a large ligand, or was on Mo or a silicide.", "A random 162 steps were searched again on PET-MAD alone, about three times as hard and from another seed. In rev-vdW-DF2 its top was over 0.1 eV lower (about 14% of a typical barrier) in 24, and that much higher in 11. Only 10 of the lower ones were converged saddles that lead to the products, and those were at most 0.5 eV lower.", "As a test of the program alone, VASP made r²SCAN+rVV10 single points on the same structures for 1099 steps of smaller fragments without spin. Its barriers differed from our DFT code's by a mean 0.004 eV (0.6% of their mean size), and by at most 0.03."], "outcome": "The top is a saddle that was converged on DFT's forces, with a negative curvature along its mode. DFT relaxations from its two sides gave the structures before and after it. Those could stop at 0.05 eV/Å, so either may be a shelf and no true minimum.", "top_above_the_reactants_eV": {"rev-vdW-DF2": 0.64, "r²SCAN+rVV10": 0.65, "optB88-vdW": 0.74, "RPBE": 0.83, "range": "0.19 eV, 27% of their mean size (0.10 eV without RPBE)"}, "top_above_the_free_molecule_eV": {"rev-vdW-DF2": 0.11, "r²SCAN+rVV10": 0.02, "optB88-vdW": 0.16, "RPBE": 1.16, "range": "1.14 eV, 314% of their mean size (0.14 eV without RPBE)", "signs": "too near zero to tell"}, "reaction_energy_eV": {"rev-vdW-DF2": -0.11, "r²SCAN+rVV10": -0.3, "optB88-vdW": 0.14, "RPBE": 0.33, "range": "0.63 eV, 286% of their mean size (0.44 eV without RPBE)", "signs": "differ"}, "rates": {"about": "By transition-state theory, at kT/h over the highest in free energy of the top and the two sides, with no tunnelling, diffusion or count of equivalent paths. Where two fragments meet, a constant is per site, and is to be multiplied by both coverages. The adsorbate's atoms vibrate harmonically on a rigid slab, with imaginary modes and those under 50 cm⁻¹ raised to that, which understates the entropy of what is loosely bound.", "°C": [200, 300, 400], "forward": {"rev-vdW-DF2_zero_point_change_to_the_top_eV": -0.13, "rev-vdW-DF2_prefactor_over_the_top_at_300_°C_per_s": "3.7e+12", "log10_rate_constant_per_s": {"rev-vdW-DF2": [7.0, 8.0, 8.8], "r²SCAN+rVV10": [6.9, 7.9, 8.7], "optB88-vdW": [5.9, 7.2, 8.0], "RPBE": [5.1, 6.4, 7.4], "range": [1.9, 1.6, 1.4], "range_without_RPBE": [1.1, 0.8, 0.8]}}, "backward": {"rev-vdW-DF2_zero_point_change_to_the_top_eV": 0.07, "rev-vdW-DF2_prefactor_over_the_top_at_300_°C_per_s": "8.2e+13", "log10_rate_constant_per_s": {"rev-vdW-DF2": [5.0, 6.7, 7.8], "r²SCAN+rVV10": [3.0, 5.0, 6.3], "optB88-vdW": [6.7, 8.0, 8.9], "RPBE": [7.8, 8.9, 9.7], "range": [4.8, 3.9, 3.4], "range_without_RPBE": [3.7, 3.0, 2.6]}}, "from_the_gas": {"about": "Of an ideal gas that is trapped at every collision, and then either leaves or takes this step, on 15 sites a nm².", "collisions_per_site_and_s_at_10_Pa": [9600.0, 8800.0, 8100.0], "log10_chance_per_collision": {"rev-vdW-DF2": [-3.8, -3.7, -3.6], "r²SCAN+rVV10": [-2.9, -3.0, -3.0], "optB88-vdW": [-4.3, -4.1, -4.0], "RPBE": [-15.0, -13.0, -11.5], "range": [12.1, 10.0, 8.5], "range_without_RPBE": [1.4, 1.1, 1.0]}}}, "in_rev-vdW-DF2": {"apart": {"cyclo[CH2CH2CH2CH2CH2]*": "no bond to the slab", "cyclo[CH2CH2CH2CH2CH]*": "C to 1 Al and 2 Co; H to 1 Co (×2); C to 1 Co", "H*": "H to 2 Co"}, "along_the_path": {"before": {"eV_against_the_top_on_the_structures_mesh": -0.64, "parting_C13–H15_Å": 1.13, "bonded": "no bond to the slab"}, "top": {"eV_against_the_top_on_the_structures_mesh": 0.0, "parting_C13–H15_Å": 1.62, "bonded": "C to 1 Co; H to 1 Co"}, "after": {"eV_against_the_top_on_the_structures_mesh": -0.64, "parting_C13–H15_Å": 2.87, "bonded": "C to 2 Co; H to 1 Co; H to 2 Co"}}, "at_the_top": {"bonds_to_the_slab_Å": {"C13–Co(s)": [2.26], "H15–Co(s)": [1.56]}, "own_bonds_Å": {"C1–C4": 1.55, "C4–C7": 1.55, "C7–C10": 1.53, "C1–C13": 1.53, "C10–C13": 1.53}, "bader_charge_e": -0.29, "bader_charges_e": {"C1": 0.02, "C4": 0.03, "C7": 0.02, "C10": 0.03, "C13": -0.15}, "work_function_eV": {"clean": 5.0, "with_it": 4.31}, "d_band_centre_of_the_bonded_atoms_when_clean_eV": -0.72, "largest_move_of_a_slab_atom_Å": 0.21, "wavenumbers_cm-1": "902i 47 62 76 90 128 193 233 380 532 586 654 740 803 856 874 884 896 973 987 1032 1042 1126 1137 1162 1186 1231 1255 1261 1291 1296 1417 1426 1428 1451 1736 2833 2890 2894 2920 2924 2943 2982 2998 3016", "structure_Å": "C1 0.00 0.00 2.99; H2 0.81 -0.43 2.37; H3 0.51 0.52 3.82; C4 -0.97 -1.08 3.53; H5 -0.77 -1.27 4.60; H6 -0.84 -2.04 3.01; C7 -2.39 -0.52 3.31; H8 -3.07 -0.70 4.16; H9 -2.86 -1.01 2.43; C10 -2.19 0.97 3.01; H11 -3.05 1.44 2.50; H12 -2.06 1.53 3.96; C13 -0.87 1.03 2.25; H14 -0.42 2.03 2.24; H15 -1.40 0.09 1.04; Co(s) -0.85 1.10 -0.01"}}, "notes": ["In RPBE the reactant lies above the free molecule at this structure, so that method's rates here mean little.", "No barrier was sought between the gas and its adsorbed state."], "run_times": ["a search for a fragment's poses with the learned potential PET-MAD (79 atoms): 491 s on 16 vCPUs (AMD EPYC).", "a search for a step's saddles with the learned potential PET-MAD (79 atoms): 987 s on 16 vCPUs (AMD EPYC).", "rev-vdW-DF2 search for a saddle and its ends in our DFT code, with the learned potential PET-MAD choosing the steps (79 atoms): 945 s on 16 vCPUs (AMD EPYC).", "rev-vdW-DF2 relaxation of a slab in our DFT code (64 atoms): 17 s on 16 vCPUs (AMD EPYC).", "rev-vdW-DF2 single point on a slab in our DFT code, with a search for lower electronic states, 3 runs (64 to 79 atoms): 11 to 392 s each on 16 vCPUs (AMD EPYC).", "r²SCAN+rVV10 single point on a slab in our DFT code, with a search for lower electronic states, 2 runs (64 to 79 atoms): 66 to 144 s each on 16 vCPUs (AMD EPYC).", "optB88-vdW single point on a slab in our DFT code, with a search for lower electronic states, 2 runs (64 to 79 atoms): 23 to 55 s each on 16 vCPUs (AMD EPYC).", "RPBE single point on a slab in our DFT code, with a search for lower electronic states, 2 runs (64 to 79 atoms): 18 to 36 s each on 16 vCPUs (AMD EPYC).", "searches for saddles and their ends with a learned potential, and not DFT (79 atoms): 29 s on one shared H100.", "rev-vdW-DF2 force constants of an adsorbate by finite differences in our DFT code, 3 runs (79 atoms): 477 to 526 s each on 16 vCPUs (AMD EPYC)."]}